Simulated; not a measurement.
{"formula": "ZnGaSnSb3", "space_group": "Imm2", "property": "electric field gradients and quadrupole couplings", "method": {"name": "r²SCAN+rVV10", "program": "dft", "known_error": "In our tests on 74 crystals, 83 quadrupole couplings of various elements lay typically 10% from the measured ones, and within 25% four times in five, though small ones can be far off."}, "notes": ["The gradients are for atoms at rest. Vzz is the tensor's principal value of largest size. A coupling is the size of eQVzz/h, for the isotope's tabulated quadrupole moment Q (Stone, IAEA, INDC(NDS)-0833, 2021). A site's number counts its element's sites in the structure's order.", "Spin–orbit coupling is left out, which can move the gradients at and beside Sn and Sb. In our tests it moved some heavy elements' by next to nothing, and Bi's in Bi₂Se₃ by over half."], "caution": "Some of these results are doubtful; see the notes after them.", "values": {"sites": {"Zn": {"Vzz_1e21_V_per_m2": -1.8, "asymmetry": 0.33, "isotope": "67Zn", "quadrupole_coupling_size_MHz": 5.32, "highest_NQR_line_MHz": 1.56}, "Ga": {"Vzz_1e21_V_per_m2": -4.87, "asymmetry": 0.46, "isotope": "69Ga", "quadrupole_coupling_size_MHz": 20.1, "highest_NQR_line_MHz": 10.4}, "Sn": {"Vzz_1e21_V_per_m2": 4.67, "asymmetry": 0.54}, "Sb1": {"Vzz_1e21_V_per_m2": -14.5, "asymmetry": 0.65, "Vzz_axis": "along b", "isotope": "121Sb", "quadrupole_coupling_size_MHz": 190, "highest_NQR_line_MHz": 53.3}, "Sb2": {"Vzz_1e21_V_per_m2": -33.5, "asymmetry": 0.47, "Vzz_axis": "along a", "isotope": "121Sb", "quadrupole_coupling_size_MHz": 439, "highest_NQR_line_MHz": 127}, "Sb3": {"Vzz_1e21_V_per_m2": -17.3, "asymmetry": 0.67, "Vzz_axis": "along b", "isotope": "121Sb", "quadrupole_coupling_size_MHz": 227, "highest_NQR_line_MHz": 63.3}}}, "structure": {"cell": {"a": 4.409, "b": 4.43, "c": 18.604}, "sites": [["Zn", "2a", 0, 0, 0], ["Ga", "2a", 0, 0, 0.3469], ["Sn", "2a", 0, 0, 0.6698], ["Sb", "2b", 0, 0.5, 0.265], ["Sb", "2b", 0, 0.5, 0.5769], ["Sb", "2b", 0, 0.5, 0.9253]], "relaxed_in": "r²SCAN+rVV10", "starting_structure": "a calculated one, made by putting other elements into a structure from the Materials Project or the Crystallography Open Database and relaxing it with the learned potential PET-OMat"}, "ground_state": {"method": "r²SCAN+rVV10", "program": "dft", "energy_above_hull_meV_per_atom": 32, "magnetic_order": "none"}, "notes_on_the_results": {"notes": ["By Löwdin's projections, Sb1's p orbital along the axis of Vzz holds 1.20 electrons, and the two across it 1.07 each on average; Sb2's p orbital along the axis of Vzz holds 1.58 electrons, and the two across it 1.10 each on average; Sb3's p orbital along the axis of Vzz holds 1.50 electrons, and the two across it 1.17 each on average. These counts move charge from anions to cations, so they compare only between sites with like neighbours, and to about 0.03 electron. In our tests such counts followed large changes of a gradient, but not always those of about 10%.", "At Zn, Ga and Sn, a coarser mesh of k-points may change the gradient by up to a quarter, or by 0.04 × 10²¹ V/m² where it is small.", "The remaining notes are on the crystal's structure and ground state.", "The ground state's bands, in r²SCAN+rVV10, touch or overlap only slightly, and that functional can close a real gap."]}, "run_times": {"this_property": ["r²SCAN+rVV10 single point with electric field gradients, 2 runs (6 atoms): 15 s (1,125 k-points) and 26 s (2,352 k-points) on 16 vCPUs (AMD EPYC).", "r²SCAN+rVV10 single point (6 atoms, 512 k-points): 42 s on 4 vCPUs (Intel Xeon).", "Together these used 14 vCPU-minutes."]}}